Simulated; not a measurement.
{"formula": "V6WMn2", "space_group": "C2/m", "property": "electric field gradients and quadrupole couplings", "method": {"name": "r²SCAN", "program": "dft", "known_error": "In our tests on 74 crystals, 83 quadrupole couplings of various elements lay typically 10% from the measured ones, and within 25% four times in five, though small ones can be far off."}, "notes": ["The gradients are for atoms at rest. Vzz is the tensor's principal value of largest size. A coupling is the size of eQVzz/h, for the isotope's tabulated quadrupole moment Q (Stone, IAEA, INDC(NDS)-0833, 2021). A site's number counts its element's sites in the structure's order.", "Spin–orbit coupling is left out, which can move the gradients at and beside W. In our tests it moved some heavy elements' by next to nothing, and Bi's in Bi₂Se₃ by over half.", "We haven't compared a gradient at W with measurement, so the known error doesn't cover it."], "caution": "Some of these results are doubtful; see the notes after them.", "values": {"sites": {"V1": {"Vzz_1e21_V_per_m2": 0.53, "asymmetry": 0.24, "Vzz_axis": "at 71° to its shortest bond (to Mn)", "isotope": "51V", "quadrupole_coupling_size_MHz": 0.664, "highest_NQR_line_MHz": 0.142}, "V2": {"Vzz_1e21_V_per_m2": 0.89, "asymmetry": 0.35, "Vzz_axis": "at 87° to its shortest bond (to Mn)", "isotope": "51V", "quadrupole_coupling_size_MHz": 1.11, "highest_NQR_line_MHz": 0.236}, "V3": {"Vzz_1e21_V_per_m2": -0.41, "asymmetry": 0.6, "Vzz_axis": "at 41° to its shortest bond (to Mn)", "isotope": "51V", "quadrupole_coupling_size_MHz": 0.52, "highest_NQR_line_MHz": 0.107}, "W": {"Vzz_1e21_V_per_m2": -3.77, "asymmetry": 0.68}, "Mn": {"Vzz_1e21_V_per_m2": 1.33, "asymmetry": 0.76, "isotope": "55Mn", "quadrupole_coupling_size_MHz": 10.6, "highest_NQR_line_MHz": 2.93}}}, "structure": {"cell": {"a": 9.366, "b": 2.932, "c": 8.872, "beta": 108.86}, "sites": [["V", "4i", 0.0061, 0, 0.3325], ["V", "4i", 0.3291, 0, 0.1158], ["V", "4i", 0.3311, 0, 0.4398], ["W", "2a", 0, 0, 0], ["Mn", "4i", 0.3311, 0, 0.7746]], "relaxed_in": "r²SCAN", "starting_structure": "a calculated one from the Alexandria database"}, "ground_state": {"method": "r²SCAN", "program": "dft", "energy_above_hull_meV_per_atom": 63, "magnetic_order": "none"}, "notes_on_the_results": {"notes": ["By Löwdin's projections, V1's d orbitals hold 4.01 electrons, and dxy + dx²−y² − (dxz + dyz)/2 − dz² is −0.06, with z along the axis of Vzz; V2's d orbitals hold 4.01 electrons, and dxy + dx²−y² − (dxz + dyz)/2 − dz² is −0.08, with z along the axis of Vzz; V3's d orbitals hold 4.01 electrons, and dxy + dx²−y² − (dxz + dyz)/2 − dz² is +0.02, with z along the axis of Vzz. These counts move charge from anions to cations, so they compare only between sites with like neighbours, and to about 0.03 electron. A positive imbalance makes Vzz more positive, but uneven p orbitals, which aren't counted, often outweigh it.", "At W and Mn, a coarser mesh of k-points may change the gradient by up to a quarter, or by 0.04 × 10²¹ V/m² where it is small."]}, "run_times": {"this_property": ["r²SCAN single point with electric field gradients, 2 runs (9 atoms): 22 s (1,800 k-points) and 38 s (3,600 k-points) on 16 vCPUs (AMD EPYC).", "r²SCAN single point (9 atoms, 864 k-points): 19 s on 16 vCPUs (AMD EPYC).", "Together these used 21 vCPU-minutes."]}}